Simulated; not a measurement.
{"what": "The passage of one Ca atom through monolayer 1H-MoS₂ with two neighbouring empty S columns.", "series": ["Metals through monolayer 1H-MoS₂ with two neighbouring empty S columns (the metal changes)", "Ca through openings in monolayer 1H-MoS₂ (the opening changes)"], "method": "Plane-wave PAW DFT in our DFT code, with a smooth cutoff about 450 eV, Gaussian smearing of 0.01 eV, a dipole correction and a search for lower electronic states at each minimum and top. Structures, and every value that names no other method, are from r²SCAN+rVV10 on Γ alone, at its own lattice constant. The values of HSE06+rVV10, rev-vdW-DF2, RPBE are single points at those structures, and not their own minima or saddles. HSE06's rVV10 has our DFT code's own fitted damping. RPBE has no dispersion. Each value under energies includes the change that r²SCAN+rVV10 gave on a Γ-centred 3×3 k-mesh. The periodic cell is neutral, with one guest, and the sheet free-standing, with no substrate, metal film or field. Energies are static, with no zero-point or thermal terms, and with collinear spin and no spin–orbit coupling.", "search": "The learned potential PET-MAD-S 1.6 proposed the structures: it dropped the atom on up to ten spots of each face (or of one, where they're alike) and put it at 16 random places in the sheet, all within 3.0 Å of the defect's middle, and relaxed 14 ways through, of which 1 had its minima relaxed in DFT. The minima and tops given here were then relaxed in r²SCAN+rVV10, with every atom free and the cell fixed, the tops by a climbing elastic band. The atom was also dropped into the widest channel in r²SCAN+rVV10 itself. The path is the lowest over all those hops, which may be joined through copies by symmetry. Hops that looked far lower than the highest weren't climbed. No path was tried on which the atom stays behind in place of one of the sheet's, so a lower route may exist. The landings and the path were chosen on the coarser k-mesh. In choosing the deepest minimum, one more within 0.15 eV of the lowest was also compared on the finer one.", "lab_check": "The barriers are unchecked, as we found no measured one for a metal's passage through a known opening. Against related measurements, mostly on supported sheets or bulk crystals, r²SCAN+rVV10 missed two of our marks. Taking a top under the free atom's energy plus 0.3 eV as passable, it gave 4 of 5 reported outcomes (3 of them inferred with DFT's help), but not the only one that was blocked, Au at bilayer silica. For K on graphene it gave a binding 46% (0.46 eV) stronger, and a height just over 7% lower, than those on graphite, against marks of 25% and 7%. It met our marks on 6 bond lengths in graphene's holes (1.2% off on average; 4 are EXAFS fits of N-doped carbon powders) and on adatoms' sites and magnetism (5 of 6 right, but not Co's site).", "known_errors": "The search can miss a lower path or minimum. A second one, with other random starts and twice the effort, moved 5 of 58 random cases' barriers by over 0.1 eV: one down by 0.4 eV (53%), and four up by 8 to 14%. Another learned potential led DFT to a barrier over 0.1 eV lower in 2 of 27 (by 4 to 5%), and to such a deeper minimum in 1 of 28 (by 7% of its binding). Cells about twice as large moved 10 barriers by 0.05 eV on average (1.5% of their mean, but 45% of the smallest), and their binding energies by up to 7%, though the cases that depend most on the k-mesh weren't among them. In 4 cases VASP, on the same structures, differed by up to 0.02 eV in the barrier (at most 8%) and up to 0.13 eV in the binding energy (29% of that one).", "definitions": "A minimum counts if the guest has pulled none of the sheet's atoms from its place and lies within 3.8 Å of the defect's axis, or else only where no other was found. A landing is the lowest such one that an atom dropped from that side relaxed into, which can lie within the sheet, or at which the proposed paths stopped at over 2.1 Å from the middle on that side, if the way from there has the same top. A barrier is the path's top over that landing, so it leaves out the energy to get away again afterwards. The binding energy is the free atom's and the empty sheet's, less that of the deepest minimum that counts, which needn't lie on the path. A height is over the sheet's middle plane, as that lies about the atom. The solid metal is fcc Ca.", "empty_sheet": {"cell": "Mo27S50", "unstrained_lattice_constant_A": 3.172, "faces_are_alike": true, "widest_straight_channel_radius_to_the_nuclei_A": 1.66, "cell_moment_muB": {"r²SCAN+rVV10": 0.0, "HSE06+rVV10": 0.0, "rev-vdW-DF2": 0.0, "RPBE": 0.0}, "highest_filled_and_lowest_empty_level_from_the_upper_vacuum_eV": {"r²SCAN+rVV10": [-6.01, -5.29], "HSE06+rVV10": [-6.29, -5.13]}, "about": "This is the lowest form that was found from starts near the plain cut. One whose atoms have hopped to other sites could be lower.", "largest_move_as_the_opening_relaxed_A": 0.32}, "free_atom_moment_muB": {"r²SCAN+rVV10": 0.0, "HSE06+rVV10": 0.0, "rev-vdW-DF2": 0.0, "RPBE": 0.0}, "outcome": "In r²SCAN+rVV10 the cell's moment is 0 μB at the upper landing and 2 at the top, so the barrier assumes that the spin changes freely on the way.", "energies": {"barrier_from_above_eV": {"r²SCAN+rVV10": 3.87, "HSE06+rVV10": 3.52, "rev-vdW-DF2": 3.86, "RPBE": 4.13}, "binding_energy_eV": {"r²SCAN+rVV10": 4.52, "HSE06+rVV10": 4.41, "rev-vdW-DF2": 3.85, "RPBE": 3.33}, "top_over_the_free_atom_eV": {"r²SCAN+rVV10": -0.64, "HSE06+rVV10": -0.89, "rev-vdW-DF2": 0.01, "RPBE": 0.8}, "deepest_minimum_over_the_solid_metal_eV": {"r²SCAN+rVV10": -2.28}, "top_over_the_solid_metal_eV": {"r²SCAN+rVV10": 1.59}, "deepest_minimum_over_an_adatom_on_the_perfect_sheet_eV": {"r²SCAN+rVV10": -2.75, "HSE06+rVV10": -2.87, "rev-vdW-DF2": -2.5, "RPBE": -2.58}, "top_over_an_adatom_on_the_perfect_sheet_eV": {"r²SCAN+rVV10": 1.12, "HSE06+rVV10": 0.66, "rev-vdW-DF2": 1.36, "RPBE": 1.55}}, "agreement": {"barrier_from_above": "The 4 functionals span 0.61 eV (16% of r²SCAN+rVV10's value), and agree on the sign.", "binding_energy": "The 4 functionals span 1.19 eV (26% of r²SCAN+rVV10's value), and agree on the sign.", "top_over_the_free_atom": "The 4 functionals span 1.69 eV (264% of r²SCAN+rVV10's value), and differ in sign."}, "rates": {"about": "log₁₀ of the passages a second of an atom at the upper landing, by Arrhenius's law with an assumed, and not calculated, attempt frequency of 10¹³ per second. It leaves out getting away on the far side, and the atom's leaving by easier ways.", "at_100_C": {"r²SCAN+rVV10": -39.3, "HSE06+rVV10": -34.5, "rev-vdW-DF2": -39.1, "RPBE": -42.8, "spread_in_decades": 8.2}, "at_400_C": {"r²SCAN+rVV10": -16.0, "HSE06+rVV10": -13.4, "rev-vdW-DF2": -15.9, "RPBE": -17.9, "spread_in_decades": 4.6}}, "landing_from_above": {"height_A": 2.7, "nearest_neighbours_A": {"S": [2.69, 2.8, 2.95], "Mo": [3.09, 3.26, 3.35]}, "guest_hirshfeld_moment_muB": 0.0, "guest_bader_charge_e": 1.51, "sheet_bonds_opened": ["Mo–S from 2.53 to 3.63 Å"], "sheet_bonds_made": ["Mo–S from 3.59 to 2.46 Å"], "largest_move_of_a_sheet_atom_A": 1.19, "cell_moment_muB": {"r²SCAN+rVV10": 0.0, "HSE06+rVV10": 0.0, "rev-vdW-DF2": 0.0, "RPBE": 0.0}, "highest_filled_and_lowest_empty_level_from_the_upper_vacuum_eV": {"r²SCAN+rVV10": [-4.92, -4.25], "HSE06+rVV10": [-5.21, -4.13]}}, "top_of_the_path": {"height_A": 0.0, "nearest_neighbours_A": {"Mo": [2.37, 2.54, 2.82, 3.17], "S": [2.81, 2.81, 2.98, 2.98]}, "guest_hirshfeld_moment_muB": 0.13, "guest_bader_charge_e": 1.2, "sheet_bonds_opened": ["Mo–S from 2.53 to 4.88 Å", "Mo–S from 2.53 to 4.88 Å"], "sheet_bonds_made": ["Mo–S from 3.59 to 2.40 Å", "Mo–S from 3.59 to 2.40 Å"], "largest_move_of_a_sheet_atom_A": 1.75, "cell_moment_muB": {"r²SCAN+rVV10": 2.0, "HSE06+rVV10": 2.0, "rev-vdW-DF2": 2.0, "RPBE": 2.0}, "highest_filled_and_lowest_empty_level_from_the_upper_vacuum_eV": {"r²SCAN+rVV10": [-5.57, -5.31], "HSE06+rVV10": [-5.95, -5.21]}, "energy_of_bending_the_sheet_alone_eV": 2.42}, "lower_minimum_with_an_atom_of_the_sheet_out_of_its_place": {"under_the_deepest_that_counts_eV": 0.28, "height_A": -2.56, "from_the_axis_A": 2.66, "nearest_neighbours_A": {"S": [2.92], "Mo": [3.08, 3.21, 3.26]}, "sheet_bonds_opened": ["Mo–S from 2.38 to 3.69 Å", "Mo–S from 2.53 to 4.83 Å"], "sheet_bonds_made": ["Mo–S from 3.59 to 2.37 Å", "Mo–S from 4.73 to 2.48 Å"]}, "path": {"about": "From above to below, in r²SCAN+rVV10, without the finer mesh. Energies count from the landing from above, and the images' include the smearing's entropy.", "steps": [{"minimum_eV": 0.0, "height_A": 2.7, "nearest_neighbours_A": {"S": [2.69, 2.8, 2.95], "Mo": [3.09, 3.26, 3.35]}}, {"hop": "not climbed, as it looked far lower than the highest"}, {"minimum_eV": 0.37, "height_A": 2.49, "nearest_neighbours_A": {"S": [2.65, 2.77, 2.95, 2.96], "Mo": [3.01]}}, {"hop": "climbed", "top_eV": 3.81, "images_height_A": [2.49, 2.08, 1.44, 0.75, 0.0, -0.72, -1.4, -2.06, -2.49], "images_eV": [0.37, 0.66, 1.78, 3.26, 3.81, 3.3, 1.86, 0.69, 0.37], "images_cell_moment_muB": [2.0, 2.0, 2.0, 2.0, 2.0, 2.0, 2.0, 2.0, 2.0]}, {"minimum_eV": 0.37, "height_A": -2.49, "nearest_neighbours_A": {"S": [2.65, 2.77, 2.95, 2.96], "Mo": [3.01]}}, {"hop": "not climbed, as it looked far lower than the highest"}, {"minimum_eV": 0.0, "height_A": -2.7, "nearest_neighbours_A": {"S": [2.69, 2.8, 2.95], "Mo": [3.09, 3.26, 3.35]}}], "crosses_this_far_from_the_axis_A": 3.0}, "structures": {"about": "Cartesian positions in Å, from r²SCAN+rVV10, of the guest and of 24 of the sheet's atoms about its way.", "cell": [[14.276, 8.242, 0.0], [-14.276, 8.242, 0.0], [0.0, 0.0, 17.0]], "empty": ["Mo 3.91 -3.18 0.00", "Mo 2.15 -0.56 0.00", "S 3.81 -1.35 1.55", "S 3.81 -1.35 -1.55", "Mo 5.48 -0.45 0.00", "Mo -0.66 -0.38 0.00", "Mo -2.22 2.19 0.00", "S -2.34 4.01 1.55", "S -2.34 4.01 -1.55", "Mo 0.59 2.14 0.00", "S 2.14 1.23 1.56", "S 2.14 1.23 -1.56", "Mo -0.80 4.97 0.00", "S 0.73 3.98 1.55", "S 0.73 3.98 -1.55", "Mo 3.86 2.23 0.00", "S 5.49 1.37 1.55", "S 5.49 1.37 -1.55", "Mo 2.35 4.97 0.00", "S 3.93 4.07 1.54", "S 3.93 4.07 -1.55", "Mo 0.79 -3.02 0.00", "S -2.11 -1.22 1.58", "S -2.11 -1.22 -1.58"], "landing_from_above": ["Ca -1.27 1.48 2.69", "Mo 3.96 -3.23 0.00", "Mo 2.20 -0.80 0.05", "S 3.86 -1.41 1.61", "S 3.83 -1.41 -1.57", "Mo 5.46 -0.45 -0.01", "Mo -0.35 -0.26 -0.02", "Mo -2.25 2.37 -0.10", "S -2.36 4.10 1.53", "S -2.37 4.16 -1.61", "Mo 0.38 2.29 -0.01", "S 1.11 0.66 1.73", "S 2.00 1.13 -1.37", "Mo -0.81 5.06 -0.01", "S 0.68 4.01 1.58", "S 0.70 4.04 -1.59", "Mo 3.85 2.22 -0.07", "S 5.43 1.38 1.51", "S 5.48 1.38 -1.57", "Mo 2.34 4.95 0.00", "S 3.91 4.02 1.51", "S 3.93 4.06 -1.56", "Mo 0.90 -3.11 -0.02", "S -1.99 -1.14 1.53", "S -2.03 -1.19 -1.49"], "top_of_the_path": ["Ca 2.39 1.82 0.00", "Mo 3.95 -3.13 0.00", "Mo 1.93 -0.96 0.00", "S 3.75 -1.24 1.55", "S 3.75 -1.24 -1.55", "Mo 5.51 -0.32 0.00", "Mo -0.67 -0.82 0.00", "Mo -2.39 2.46 0.00", "S -2.35 4.19 1.60", "S -2.36 4.19 -1.60", "Mo -0.14 2.10 0.00", "S 0.60 0.40 1.64", "S 0.60 0.40 -1.64", "Mo -0.76 5.01 0.00", "S 0.80 3.85 1.50", "S 0.80 3.85 -1.50", "Mo 4.62 2.63 0.00", "S 5.76 1.39 1.65", "S 5.76 1.39 -1.65", "Mo 2.48 4.99 0.00", "S 4.09 4.29 1.63", "S 4.09 4.29 -1.63", "Mo 0.89 -3.20 0.00", "S -2.31 -1.38 1.60", "S -2.31 -1.38 -1.60"]}, "run_times": ["relaxation with r²SCAN+rVV10 in our DFT code (3 atoms): 6 s on 8 vCPUs (AMD EPYC).", "starting structures, relaxed by the learned potential PET-MAD-S 1.6 (77 atoms): 58 s on 4 vCPUs (AMD EPYC).", "r²SCAN+rVV10 relaxations in our DFT code, with searches for lower electronic states, 29 runs (77 to 78 atoms): 103 to 910 s each on 16 vCPUs (AMD EPYC, Intel Xeon).", "a search for resting places and paths, by the learned potential PET-MAD-S 1.6 (78 atoms): 1,982 s on 8 vCPUs (Intel Xeon).", "r²SCAN+rVV10 climbing elastic band in our DFT code, with a search for lower electronic states at its top (78 atoms): 850 s on 16 vCPUs (AMD EPYC).", "single points in our DFT code, with searches for lower electronic states, by r²SCAN+rVV10, rev-vdW-DF2, RPBE, 5 runs (1 to 78 atoms): 50 to 1,965 s each on 16 vCPUs (AMD EPYC, Intel Xeon, Intel Xeon 6975P-C).", "HSE06+rVV10 single point in our DFT code, started from r²SCAN+rVV10's, with searches for lower electronic states, 3 runs (1 to 78 atoms): 21 to 76 s each on one H100.", "single points in our DFT code, with searches for lower electronic states, by r²SCAN+rVV10 (77 atoms): 386 s on 16 vCPUs (AMD EPYC).", "HSE06+rVV10 single point in our DFT code, started from r²SCAN+rVV10's, with searches for lower electronic states (77 atoms): 68 s on one H200.", "r²SCAN+rVV10 relaxation of the solid metal in our DFT code (1 atoms): 23 s on 8 vCPUs (AMD EPYC)."]}